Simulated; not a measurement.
{"formula": "Ba2WO5", "space_group": "Pnma", "property": "surface energy and band edges", "of": {"face": "(0 0 1)", "termination": "Ba, with O at 0.23 Å beneath it as cut"}, "method": {"name": "r²SCAN on a slab, with HSE06 for the band edges that are marked so", "program": "dft", "known_error": "In our tests on ten faces, ionisation energies were on average 0.4 eV off in HSE06 and 0.8 in r²SCAN, and up to 1.1 and 1.7 too low (MgO), and seven faces' affinities 0.3 and 0.4 eV off on average, and up to 0.9 and 1.2; the surface energy is untested."}, "notes": ["The cut breaks 18.8 Ba–O (2.71 to 2.88 Å) bonds per nm², for the two new faces together.", "The slab is bare and stoichiometric. A learned potential (PET-OMat) chose its cut and starting positions, from which r²SCAN relaxed it, with its middle held. A reconstruction may have been missed.", "The values leave out spin–orbit coupling.", "The remaining notes are on the crystal's structure and ground state.", "In a wide-gap oxide of Ti, V, Nb, Ta, Mo or W, the gap in r²SCAN is typically 0 to 15% below the measured edge of absorption, by our tests."], "values": {"surface_energy_J_per_m2": 0.48, "ionisation_energy_eV": 3.97, "electron_affinity_eV": 0.72, "ionisation_energy_hse06_eV": 4.69, "electron_affinity_hse06_eV": 0.42, "gap_at_face_eV": 3.25, "tensile_surface_stress_averaged_over_directions_N_per_m": 0.5, "outer_atoms_move_out_from_slab_middle_A": {"Ba": -0.19}}, "structure": {"cell": {"a": 7.422, "b": 5.736, "c": 11.533}, "sites": [["Ba", "4c", 0.0218, 0.25, 0.2143], ["Ba", "4c", 0.3229, 0.25, 0.9158], ["W", "4c", 0.322, 0.25, 0.5657], ["O", "4a", 0, 0, 0], ["O", "4c", 0.2251, 0.25, 0.4092], ["O", "4c", 0.4734, 0.25, 0.6947], ["O", "8d", 0.1768, 0.0103, 0.6143]], "relaxed_in": "r²SCAN", "starting_structure": "a calculated one from the Materials Project", "slab": {"atoms": 64, "thickness_A": 23.1, "surface_cell": {"a": 5.74, "b": 7.42, "gamma": 90.0}}}, "ground_state": {"method": "r²SCAN", "program": "dft", "energy_above_hull_meV_per_atom": 0, "magnetic_order": "none"}, "run_times": {"this_property": ["The learned potential PET-OMat, first guess at the structure, which DFT may not use (32 atoms): 11 s on 4 vCPUs (AMD EPYC).", "The learned potential PET-OMat, screening and relaxations of candidate slabs, 3 runs (at most 128 atoms): from 2.8 min (1 face) to 10 min (13 faces) on 16 vCPUs (Intel Xeon), summing to 16 min.", "r²SCAN relaxation in a fixed cell, 6 runs (cell with vacuum): from 77 s (32 atoms, 9 k-points, 6 steps) to 14 min (96 atoms, 6 k-points, 9 steps) on 16 vCPUs (AMD EPYC), summing to 41 min.", "r²SCAN single point, 5 runs (32 atoms): from 29 s (36 k-points) to 66 s (12 k-points, cell with vacuum) on 4 vCPUs (AMD EPYC), summing to 3.4 min.", "r²SCAN single point, 7 runs (cell with vacuum): from 25 s (64 atoms, 3 k-points) to 3.0 min (96 atoms, 8 k-points) on 16 vCPUs (AMD EPYC), summing to 9.6 min.", "r²SCAN single point with band energies, 3 runs (cell with vacuum): from 3.7 min (64 atoms, 12 k-points, bands at 22 k-points) to 9.6 min (96 atoms, 8 k-points, bands at 18 k-points) on 16 vCPUs (AMD EPYC), summing to 19 min.", "r²SCAN single point with band energies (32 atoms, 18 k-points, bands at 1 k-point): 23 s on 4 vCPUs (AMD EPYC).", "HSE06 single point with band energies (32 atoms, 18 k-points, bands at 3 k-points): 2.5 min on 16 vCPUs (AMD EPYC).", "HSE06 single point, 3 runs (cell with vacuum): from 4.0 min (32 atoms, 6 k-points) to 41 min (64 atoms, 3 k-points) on 16 vCPUs (AMD EPYC), summing to 78 min.", "Together these used 45 vCPU-hours.", "These runs were for 3 cuts of its faces together."]}}